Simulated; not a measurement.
{"formula": "BaIn2Sb2", "space_group": "R-3m", "property": "electric field gradients and quadrupole couplings", "method": {"name": "r²SCAN+rVV10", "program": "dft", "known_error": "These runs use's own PAW data, which differ from the ground state's."}, "notes": ["The gradients are for atoms at rest. Vzz is the tensor's principal value of largest size. A coupling is the size of eQVzz/h, for the isotope's tabulated quadrupole moment Q (Stone, IAEA, INDC(NDS)-0833, 2021).", "Spin–orbit coupling is left out, which can move the gradients at and beside In and Sb. In our tests it moved some heavy elements' by next to nothing, and Bi's in Bi₂Se₃ by over half.", "The remaining notes are on the crystal's structure and ground state.", "The ground state's two gaps alone don't show whether spin–orbit coupling has inverted the bands."], "caution": "Some of these results are doubtful; see the notes after them.", "structure": {"cell": {"a": 4.621, "c": 28.648}, "sites": [["Ba", "3a", 0, 0, 0], ["In", "6c", 0, 0, 0.4515], ["Sb", "6c", 0, 0, 0.255]], "relaxed_in": "r²SCAN+rVV10", "starting_structure": "a calculated one from the Open Quantum Materials Database"}, "values": {"sites": {"Ba": {"Vzz_1e21_V_per_m2": 1.21, "asymmetry": 0.0, "isotope": "137Ba", "quadrupole_coupling_size_MHz": 6.89, "highest_NQR_line_MHz": 3.44}, "In": {"Vzz_1e21_V_per_m2": -9.35, "asymmetry": 0.0, "isotope": "115In", "quadrupole_coupling_size_MHz": 175, "highest_NQR_line_MHz": 29.1}, "Sb": {"Vzz_1e21_V_per_m2": -14.2, "asymmetry": 0.0, "Vzz_axis": "along c", "isotope": "121Sb", "quadrupole_coupling_size_MHz": 187, "highest_NQR_line_MHz": 56.1}}}, "ground_state": {"method": "r²SCAN+rVV10", "program": "dft", "energy_above_hull_meV_per_atom": 0, "magnetic_order": "none"}, "notes_on_the_results": {"notes": ["By Löwdin's projections in the DFT code, Sb's p orbital along the axis of Vzz holds 1.33 electrons, and the two across it 1.17 each on average. These counts move charge from anions to cations, so they compare only between sites with like neighbours, and to about 0.03 electron. In our tests an imbalance of under 0.2 electron followed the gradient poorly.", "At Ba and In, a coarser mesh of k-points may change the gradient by up to a quarter, or by 0.04 × 10²¹ V/m² where it is small.", "The remaining notes are on the crystal's structure and ground state.", "The ground state's bands, in r²SCAN+rVV10, touch or overlap only slightly, and that functional can close a real gap."]}, "run_times": {"this_property": ["r²SCAN+rVV10 single point with electric field gradients (5 atoms, 2,700 k-points): 74 s on 4 vCPUs (Intel Xeon).", "r²SCAN+rVV10 single point with electric field gradients on a coarser k-mesh as a check (5 atoms, 1,323 k-points): 40 s on 4 vCPUs (Intel Xeon).", "r²SCAN+rVV10 single point (5 atoms, 256 k-points): 13 s on 4 vCPUs (AMD EPYC).", "Together these used 8.5 vCPU-minutes."]}}